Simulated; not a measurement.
{"formula": "La5Sc", "space_group": "P-62m", "property": "plasma frequency and Fermi velocity", "method": {"name": "r²SCAN", "program": "The DFT code and BoltzTraP2 26.3.1", "known_error": "In our tests on 28 metals, its plasma frequencies missed the measured ones by 13% in the median and were mostly too high, most of all in the magnets Fe and FeSn, at 1.7 and 2.6 times the measured."}, "notes": ["BoltzTraP2 interpolated the bands from 720 irreducible k-points. The sums over the Fermi surface are at 300 K, without spin–orbit coupling. The plasma frequency is Drude's, unscreened. All electrons are taken to have one mean free path λ, which isn't calculated. Correlations that make electrons heavier are left out.", "These are the figures of the magnetic order that is given, and can change much with that order."], "caution": "The crystal's structure or ground state is in some doubt; see the notes after the results.", "values": {"plasma_frequency_eV": 2.38, "rms_fermi_velocity_1e5_m_per_s": 2.03, "resistivity_times_mean_free_path_1e-16_ohm_m2": 19.1, "lowest_plasma_frequency_eV": 2.14, "highest_plasma_frequency_eV": 2.49, "resistivity_times_mean_free_path_along_best_axis_1e-16_ohm_m2": 18.0, "resistivity_times_mean_free_path_along_worst_axis_1e-16_ohm_m2": 21.7}, "structure": {"cell": {"a": 6.473, "c": 5.892}, "sites": [["La", "2c", "1/3", "2/3", 0], ["La", "3g", 0.3038, 0, 0.5], ["Sc", "1a", 0, 0, 0]], "relaxed_in": "r²SCAN", "starting_structure": "a calculated one from the Alexandria database"}, "ground_state": {"method": "r²SCAN", "program": "dft", "energy_above_hull_meV_per_atom": 48, "magnetic_order": "antiferromagnetic"}, "notes_on_the_results": {"notes": ["The plasma frequency is 2.49 eV in the ab plane and 2.14 along c, with a root mean square of 2.38. On their own k-mesh, these sums have 1.88 states per eV and atom at the Fermi level.", "The resistivity times λ is 18.0 × 10⁻¹⁶ Ω m² in the ab plane and 21.7 along c, with a harmonic mean of 19.1.", "The remaining notes are on the crystal's structure and ground state.", "Another structure of this formula, one from Alexandria in space group Cmmm, lies 13 meV per atom below the crystal.", "DFT often gives a metal weak moments that the real one lacks, so this one's may not be real."]}, "run_times": {"this_property": ["r²SCAN single point with band energies, 9 runs (12 atoms, 320 k-points, spin-polarised): from 50 s (bands at 24 k-points) to 5.5 min (bands at 720 k-points) on 16 vCPUs, summing to 29 min.", "BoltzTraP2, band interpolation and Boltzmann transport, 5 runs (12 atoms, 26 bands): from 5 s (56 irreducible k-points) to 14 s (720 irreducible k-points) on 4 vCPUs (AMD EPYC), summing to 38 s.", "Together these used 7.7 vCPU-hours."]}}